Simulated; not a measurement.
{"formula": "Rb2NaAsCl6", "space_group": "I4/m", "property": "electric field gradients and quadrupole couplings", "method": {"name": "r²SCAN+rVV10", "program": "dft", "known_error": "In our tests on 74 crystals, 83 quadrupole couplings of various elements lay typically 10% from the measured ones, and within 25% four times in five, though small ones can be far off."}, "notes": ["The gradients are for atoms at rest. Vzz is the tensor's principal value of largest size. A coupling is the size of eQVzz/h, for the isotope's tabulated quadrupole moment Q (Stone, IAEA, INDC(NDS)-0833, 2021). A site's number counts its element's sites in the structure's order.", "The remaining notes are on the crystal's structure and ground state.", "The gap of a halide in r²SCAN+rVV10 is typically 25 to 35% too narrow, by our tests."], "structure": {"cell": {"a": 7.196, "c": 10.49}, "sites": [["Rb", "4d", 0, 0.5, 0.25], ["Na", "2a", 0, 0, 0], ["As", "2b", 0, 0, 0.5], ["Cl", "4e", 0, 0, 0.2616], ["Cl", "8h", 0.2142, 0.3059, 0]], "relaxed_in": "r²SCAN+rVV10", "starting_structure": "a calculated one from the Open Quantum Materials Database"}, "values": {"sites": {"Rb": {"Vzz_1e21_V_per_m2": -1.87, "asymmetry": 0.0, "isotope": "87Rb", "quadrupole_coupling_size_MHz": 6.05, "highest_NQR_line_MHz": 3.02}, "Na": {"Vzz_1e21_V_per_m2": 0.26, "asymmetry": 0.0, "isotope": "23Na", "quadrupole_coupling_size_MHz": 0.658, "highest_NQR_line_MHz": 0.329}, "As": {"Vzz_1e21_V_per_m2": 0.65, "asymmetry": 0.0, "isotope": "75As", "quadrupole_coupling_size_MHz": 4.92, "highest_NQR_line_MHz": 2.46}, "Cl1": {"Vzz_1e21_V_per_m2": 13.1, "asymmetry": 0.0, "Vzz_axis": "along c (along its bonds to As and Na)", "isotope": "35Cl", "quadrupole_coupling_size_MHz": 25.9, "highest_NQR_line_MHz": 13.0}, "Cl2": {"Vzz_1e21_V_per_m2": 13.3, "asymmetry": 0.04, "Vzz_axis": "at right angles to c (towards a neighbouring As)", "isotope": "35Cl", "quadrupole_coupling_size_MHz": 26.2, "highest_NQR_line_MHz": 13.1}}}, "ground_state": {"method": "r²SCAN+rVV10", "program": "dft", "energy_above_hull_meV_per_atom": 21, "magnetic_order": "none"}, "notes_on_the_results": {"notes": ["By Löwdin's projections, Cl1's p orbital along the axis of Vzz holds 1.68 electrons, and the two across it 1.95 each on average; Cl2's p orbital along the axis of Vzz holds 1.67 electrons, and the two across it 1.95 each on average. These counts move charge from anions to cations, so they compare only between sites with like neighbours, and to about 0.03 electron. In our tests such counts followed large changes of a gradient, but not always those of about 10%."]}, "run_times": {"this_property": ["r²SCAN+rVV10 single point with electric field gradients (10 atoms, 144 k-points): 23 s on 4 vCPUs (Intel Xeon).", "r²SCAN+rVV10 single point (10 atoms, 144 k-points): 29 s on 4 vCPUs (Intel Xeon).", "Together these used 3.5 vCPU-minutes."]}}